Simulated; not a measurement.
{"formula": "NbNi15Sb4", "space_group": "P4/mmm", "property": "relaxed structure and formation energy", "method": {"name": "r²SCAN", "program": "dft", "known_error": "On magnetic metals in our tests, it missed measured formation enthalpies by 0.08 eV per atom and volumes by 2% on average. Its competing phases and elements may have used any of our builds. Put on one zero, their energies agreed within 0.13 meV per atom in nine of ten, but about one magnetic run in fifty ended in another state."}, "notes": ["A learned potential took the relaxation's first steps, and DFT finished it. No distortion of lower symmetry was looked for, except any that an order of spins or orbitals brings, so the crystal may be unstable against one.", "The values with spin–orbit coupling rest on a further run, with no atom moved and the spins started along c. All the others leave it out.", "The hull is built from a list of measured and predicted phases of these elements, in the same method. Most of those were relaxed by a learned potential and then loosely by DFT, which in a few left the potential's cell as it was.", "In our tests the cohesive energies of 22 transition metals missed by 0.4 eV per atom on average, and a compound carries its elements' errors in proportion.", "The states at the Fermi level are averaged over about 0.1 eV.", "A label such as Ni1 counts that element's sites, in the structure's order.", "The formation energy is relative to bcc Nb, ferromagnetic fcc Ni and rhombohedral Sb.", "Our list of phases has no other structure of this formula, so none was compared."], "caution": "Some of these results are doubtful; see the notes after them.", "structure": {"cell": {"a": 3.683, "c": 18.429}, "sites": [["Nb", "1a", 0, 0, 0], ["Ni", "1c", 0.5, 0.5, 0], ["Ni", "2e", 0, 0.5, 0.5], ["Ni", "2h", 0.5, 0.5, 0.1976], ["Ni", "2h", 0.5, 0.5, 0.3997], ["Ni", "4i", 0, 0.5, 0.0955], ["Ni", "4i", 0, 0.5, 0.2988], ["Sb", "2g", 0, 0, 0.1989], ["Sb", "2g", 0, 0, 0.3994]], "relaxed_in": "r²SCAN", "before_relaxation": {"source": "a calculated one from the Alexandria database", "space_group": "P4/mmm", "cell": {"a": 3.726, "c": 18.606}, "sites": [["Nb", "1a", 0, 0, 0], ["Ni", "1c", 0.5, 0.5, 0], ["Ni", "2e", 0, 0.5, 0.5], ["Ni", "2h", 0.5, 0.5, 0.1977], ["Ni", "2h", 0.5, 0.5, 0.3996], ["Ni", "4i", 0, 0.5, 0.0957], ["Ni", "4i", 0, 0.5, 0.2989], ["Sb", "2g", 0, 0, 0.1993], ["Sb", "2g", 0, 0, 0.3994]]}}, "values": {"formation_energy_eV_per_atom": -0.119, "energy_above_hull_meV_per_atom": 39, "cohesive_energy_eV_per_atom": 4.44, "band_gap_eV": 0.0, "states_at_fermi_level_per_eV_per_atom": 0.71, "unenhanced_sommerfeld_coefficient_mJ_per_K2_per_mol_of_atoms": 1.68, "density_g_per_cm3": 9.7, "volume_Å3_per_atom": 12.5, "magnetic_order": "ferromagnetic", "kind_of_order_is_decided_in_this_method": false, "net_moment_μB_per_formula_unit": 2.24, "formation_energy_with_spin_orbit_eV_per_atom": -0.117, "band_gap_with_spin_orbit_eV": 0.0, "states_at_fermi_level_with_spin_orbit_per_eV_per_atom": 0.72, "dimensions_of_bonding": 3, "is_polar": false, "nearest_neighbours_Å": {"Nb–Ni": 2.55, "Ni–Ni": 2.55, "Ni–Sb": 2.6}, "neighbours": {"Nb": "12 Ni (8 at 2.55 and 4 at 2.60 Å) [cuboctahedron]", "Ni1": "8 Ni at 2.55 Å and 4 Nb at 2.60 Å [cuboctahedron]", "Ni2, Ni3, Ni4 and Ni6": "8 Ni at 2.60 to 2.63 Å and 4 Sb at 2.60 to 2.61 Å [cuboctahedron]", "Ni5": "2 Nb at 2.55 Å, 8 Ni (2 at 2.55, 4 at 2.60 and 2 at 2.63 Å) and 2 Sb at 2.65 Å [cuboctahedron]", "Sb1 and Sb2": "12 Ni at 2.60 to 2.65 Å [cuboctahedron]"}, "shortest_distances_of_other_pairs_Å": {"Nb–Sb": 3.67, "Nb–Nb": 3.68, "Sb–Sb": 3.68}, "lowest_mixture_of_other_formulas": [{"formula": "NiSb", "space_group": "P6_3/mmc", "share_of_atoms": 0.4, "formation_energy_eV_per_atom": -0.255, "structure_is_from": "the Materials Project"}, {"formula": "Ni", "share_of_atoms": 0.4}, {"formula": "NbNi3", "space_group": "Pmmn", "share_of_atoms": 0.2, "formation_energy_eV_per_atom": -0.281, "structure_is_from": "the Materials Project"}], "energy_above_that_mixture_meV_per_atom": 39}, "notes_on_the_results": {"notes": ["The relaxed crystal is itself among the listed phases, one from Alexandria.", "The magnetic order is undecided, since the lowest states are too close to rank with confidence. DFT often gives a metal weak moments that the real one lacks, so this one's may not be real."]}, "run_times": {"relaxation_and_ground_state": ["The learned potential PET-OMat, first guess at the structure, which DFT may not use (20 atoms): 7 s on 4 vCPUs (Intel Xeon).", "r²SCAN single point, 34 runs (20 atoms, spin-polarised): from 23 s to 3.0 min (both of those: 128 k-points, light settings) on 4 vCPUs, summing to 42 min.", "r²SCAN single point, 41 runs: from 8 s (20 atoms, 128 k-points, light settings) to 71 s (20 atoms, 900 k-points, spin-polarised) on 16 vCPUs, summing to 25 min.", "r²SCAN single point, 4 runs (40 atoms, spin-polarised): from 5 s (98 k-points, light settings) to 9 s (64 k-points, light settings) on one H100 GPU, summing to 29 s.", "r²SCAN relaxation (20 atoms, 144 k-points, spin-polarised, 5 steps): 18 s on 16 vCPUs (AMD EPYC).", "r²SCAN single point with band energies (20 atoms, 900 k-points, bands at 124 k-points, spin-polarised): 1.7 min on 16 vCPUs (Intel Xeon).", "r²SCAN single point with density of states (20 atoms, 98 k-points, 784-point k-mesh for the density of states, spin-polarised): 5 s on one H100 GPU.", "r²SCAN+SOC single point with density of states (20 atoms, 98 k-points, 784-point k-mesh for the density of states): 2.6 min on 16 vCPUs (AMD EPYC).", "Together these used 11 vCPU-hours and 33 s of an H100."]}}